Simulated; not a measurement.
{"formula": "Sc3HfZn2", "space_group": "P4/mmm", "property": "Bader charges", "method": {"name": "r²SCAN, with Bader's analysis of the density", "program": "our DFT code", "known_error": "In our tests on over 100 crystals, our DFT code's and VASP's mean charges of an element differed by 0.01 e in the median, and by about 0.3 e at most, in perchlorates, where our DFT code's match a calculation with all the electrons."}, "notes": ["Sites are numbered by element in the order of the structure's list, and are given only where an element's atoms differ by 0.05 e or more.", "A Bader charge is not an oxidation state: in a salt it's usually smaller, and in an alloy it also counts how the atoms share the space.", "Our own script averages the atoms' charges, and gives any maximum of the density on a bond between two like atoms of a non-metal or metalloid to those atoms.", "Electrons between the atoms, as in an electride, count as an atom's unless the density has a maximum there.", "The values leave out spin–orbit coupling."], "values": {"mean_charges_e": {"Sc": 1.34, "Hf": -1.14, "Zn": -1.43}, "charges_of_unlike_sites_e": {"Sc1": 1.43, "Sc2": 1.29}, "mean_basin_volumes_Å3": {"Sc": 12.9, "Hf": 32.5, "Zn": 24.7}}, "structure": {"cell": {"a": 3.241, "c": 11.495}, "sites": [["Sc", "1a", 0, 0, 0], ["Sc", "2g", 0, 0, 0.3056], ["Hf", "1d", 0.5, 0.5, 0.5], ["Zn", "2h", 0.5, 0.5, 0.1497]], "relaxed_in": "r²SCAN", "starting_structure": "a calculated one from the Alexandria database"}, "ground_state": {"method": "r²SCAN", "program": "our DFT code", "energy_above_hull_meV_per_atom": 44, "magnetic_order": "none"}, "run_times": {"this_property": ["Our DFT code, r²SCAN single point with Bader charges (6 atoms, 726 k-points): 18 s on 4 vCPUs (AMD EPYC)."]}}